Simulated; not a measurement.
{"formula": "CaInPuCl6", "space_group": "P-31c", "property": "Bader charges", "method": {"name": "r²SCAN+U (U = 1 eV on Pu), with Bader's analysis of the density", "program": "our DFT code", "known_error": "In our tests on over 100 crystals, our DFT code's and VASP's mean charges of an element differed by 0.01 e in the median, and by about 0.3 e at most, in perchlorates, where our DFT code's match a calculation with all the electrons."}, "notes": ["A Bader charge is not an oxidation state: in a salt it's usually smaller, and in an alloy it also counts how the atoms share the space.", "Our own script averages the atoms' charges, and gives any maximum of the density on a bond between two like atoms of a non-metal or metalloid to those atoms.", "The values leave out spin–orbit coupling.", "The remaining notes are on the crystal's structure and ground state.", "With spin–orbit coupling a gap in r²SCAN+U is usually too narrow, so it needn't be nearer the real one than the gap without.", "r²SCAN+U can choose the wrong magnetic order, or give one to a crystal that really has none."], "caution": "The crystal's structure or ground state is in some doubt; see the notes after the results.", "structure": {"cell": {"a": 7.205, "c": 13.233}, "sites": [["Ca", "2c", "1/3", "2/3", 0.25], ["In", "2b", 0, 0, 0], ["Pu", "2d", "2/3", "1/3", 0.25], ["Cl", "12i", 0.0001, 0.3682, 0.6358]], "relaxed_in": "r²SCAN+U (U = 1 eV on Pu)", "starting_structure": "a calculated one from the Alexandria database"}, "values": {"mean_charges_e": {"Ca": 1.6, "In": 0.85, "Pu": 2.07, "Cl": -0.75}, "mean_basin_volumes_Å3": {"Ca": 13.3, "In": 33.3, "Pu": 20.7, "Cl": 36.5}}, "ground_state": {"method": "r²SCAN+U", "program": "our DFT code", "energy_above_hull_meV_per_atom": 32, "magnetic_order": "ferromagnetic", "kind_of_order_is_decided_in_this_method": false}, "notes_on_the_results": {"notes": ["The basins leave out 4% of the cell, where the density is under 0.001 electrons per bohr³.", "The remaining notes are on the crystal's structure and ground state.", "The ground state's moments on plutonium are the spins alone, without the orbital moments that spin–orbit coupling brings. The real moments on plutonium, and their order, may be quite different, or they may vanish.", "The magnetic order is undecided, since the lowest states are too close to rank with confidence. The spins lie 7.2 Å or more apart and hardly couple, so they would be paramagnetic at all but the lowest temperatures.", "An order of the f orbitals strains the crystal by up to 0.3% and shifts atoms by up to 0.02 Å, which is averaged out in the structure that is given."]}, "run_times": {"this_property": ["Our DFT code, r²SCAN+U single point with Bader charges (18 atoms, 60 k-points, spin-polarised): 2.0 min on 16 vCPUs (Intel Xeon)."]}}